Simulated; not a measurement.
{"compound": "Al2(C7H10F6NO2)2(Me)4", "formula": "C18H32Al2F12N2O4", "g_per_mol": 622.4, "ligands_with_charges_guessed_from_their_bond_lengths": {"C7H10F6NO2": "COCCNCC([O-])(C(F)(F)F)C(F)(F)F, bound by 1 N and 1 O to 2 metal atoms in the start", "Me": "[CH3-], bound by 1 C in the start"}, "crystal": "This packing is hypothetical. The start is the measured structure of In2(C7H10F6NO2)2(Me)4 (at 293 K, Tsung-Yi Chou et al., 2003, doi:10.1021/ic034588x; COD 4314280), with its In replaced by Al. A real crystal of the compound, if there is one, may pack or join in another way, which would probably make it less volatile. As it's used here, it's in P2_1/c and is made of molecules, with 2 C18H32Al2F12N2O4 in a primitive cell.", "method": "Plane-wave PAW DFT in VASP 6.6.1, at 520 eV, without spin–orbit coupling. rev-vdW-DF2 relaxed the crystal, with its cell and in its starting symmetry unless a mode at Γ proved clearly unstable, and the free molecule. r²SCAN-D4, r²SCAN+rVV10 and, in all but the dearest crystals, PBE0-D4 are single points on those structures. The compound is taken to stay this crystal and to evaporate whole: melting, other crystal forms, the loss of a ligand and decomposition weren't calculated, so a value doesn't show that it can be sublimed. Each molecule is in a cube that keeps it over 9 Å from its images, with a dipole correction. The crystal's k-mesh is 2×2×2 for its energies, in a primitive cell of 9.1×11.4×12.8 Å, and repeats over at least 10.5 Å for its relaxation. PBE0's exact exchange is cut off at 7 Å in both phases. No other size of molecule was tried in the vapour. Every method shares rev-vdW-DF2's harmonic vibrations. The crystal has no thermal expansion or disorder, which overstates the entropy of sublimation and the pressure. The gas is ideal, with one conformer and any mirror image. Above its melting point the real pressure is the liquid's, which is lower. The vibrations come from finite differences, of 0.015 Å in the gas and 0.015 Å in the crystal, in a cell of 280 atoms at one k-point, with Phonopy and no dipole–dipole correction. Imaginary modes count as real, and none as under 8 cm⁻¹. By our own approximation, each group that can turn has a weak further spring, so that its entropy tends to a free rotor's and doesn't grow without limit.", "known_errors": ["In a check against measurements, rev-vdW-DF2 met our marks for enthalpies and temperatures, but missed our mark for changes between like compounds. They're mostly halides, carbonyls, cyclopentadienyls and β-diketonates, with no amide or alkoxide. Some vibrations, single points and gases' shapes were redone after its first scores.", "On 69 measured crystals the enthalpy's mean error was 13% in rev-vdW-DF2, 13% in r²SCAN-D4, 19% in r²SCAN+rVV10 and 11% in PBE0-D4, with biases of +8%, +3%, +17% and +3%. Part of that is the measurements', as two of one compound differ by 13% on average, in the 39 that have several. In rev-vdW-DF2 the change between 92 like pairs was off by 14 kJ/mol (81% of its mean size), with the right sign in 40 of the 53 changes of 10 kJ/mol or more.", "On 29, the kelvins at which a measured pressure is reached were off by 8%, 12%, 8% and 12%, in that order of methods, and the pressures by a mean 1.0, 1.6, 1.0 and 1.7 powers of ten. For the 16 metal-organics, hypothetical packings included, log10 of the calculated pressure over the measured one averaged +1.2, +1.9, +0.1 and +2.4, and 9 M(acac)3's entropies of sublimation were 12 to 20% too high, which r²SCAN+rVV10's high enthalpies offset.", "Hypothetical packings were off by 24% in 25 enthalpies and 15% in 6 temperatures, in rev-vdW-DF2. The worst temperature, ZrBr4's, was off by -44%.", "A second DFT program, our DFT code, repeated 44 early crystals' static energies on the same structures. It differed by a mean 1.5% in r²SCAN+rVV10, but was always lower in rev-vdW-DF2: by 4 to 7% for compounds with carbon, and by up to 18% for halides.", "In small crystals, 680 eV (six tested) or finer grids (five) moved the static energies by 0.6% at most. Another 3 Å on the least vacuum and the mesh's least repeat (eleven) moved them by up to 0.3%, or 2% in SbI3. A larger cell for the vibrations moved six crystals' entropies by up to 1.6%, and their lowest optical modes by up to 7%, but in 39 whose first cell had forces of over 0.04 eV/Å it moved the entropy by up to 6%, and in 17 of those a low mode by 10 to 58%. ", "For a random 30 early molecules of over 35 atoms, a longer search of the gas's shapes, from another seed, gained at most 0.6 kJ/mol (0.3% of the static energy). "], "spin": {"net_unpaired_electrons": "0", "about": "No other spin of the crystal's own molecule was calculated. The monomer's spin was chosen separately."}, "sublimation": [{"change": "Al2(C7H10F6NO2)2(Me)4, crystal → Al2(C7H10F6NO2)2(Me)4, gas", "static_energy_kJ_per_mol": {"rev-vdW-DF2": 157.7, "r²SCAN-D4": 137.9, "r²SCAN+rVV10": 171.0, "PBE0-D4": 122.3, "range": "48.7 kJ/mol, 33% of their mean size"}, "enthalpy_at_298_K_kJ_per_mol": {"rev-vdW-DF2": 153.0, "r²SCAN-D4": 133.2, "r²SCAN+rVV10": 166.3, "PBE0-D4": 117.6, "range": "48.7 kJ/mol, 34% of their mean size"}, "entropy_at_298_K_and_1_bar_J_per_mol_K": 245, "zero_point_change_kJ_per_mol": -4.0}, {"change": "1/2 Al2(C7H10F6NO2)2(Me)4, crystal → AlC9F6H16NO2 (the monomer), gas", "static_energy_kJ_per_mol": {"rev-vdW-DF2": 109.2, "r²SCAN-D4": 101.9, "r²SCAN+rVV10": 123.2, "PBE0-D4": 89.2, "range": "34.0 kJ/mol, 32% of their mean size"}, "enthalpy_at_298_K_kJ_per_mol": {"rev-vdW-DF2": 102.3, "r²SCAN-D4": 94.9, "r²SCAN+rVV10": 116.3, "PBE0-D4": 82.3, "range": "34.0 kJ/mol, 34% of their mean size"}, "entropy_at_298_K_and_1_bar_J_per_mol_K": 254, "zero_point_change_kJ_per_mol": -7.6}], "vapour_pressure_over_the_crystal": {"°C": [0, 25, 50, 100], "log10_Pa": {"r²SCAN-D4": [0.1, 2.9, 5.0], "r²SCAN+rVV10": [-4.0, -2.1, -0.5, 2.0], "PBE0-D4": [2.6, 5.0, 6.8]}, "K_at_which_it_is_133_Pa_(1_Torr)": {"rev-vdW-DF2": 331, "r²SCAN-D4": 307, "r²SCAN+rVV10": 376, "PBE0-D4": 266, "range": "110 K, 34% of their mean size"}, "share_of_the_molecules_there": {"Al2(C7H10F6NO2)2(Me)4": {"rev-vdW-DF2": 3.2e-09, "r²SCAN-D4": 9.8e-08, "r²SCAN+rVV10": 3.6e-08, "PBE0-D4": 3.7e-08}, "AlC9F6H16NO2 (the monomer)": {"rev-vdW-DF2": 1.0, "r²SCAN-D4": 1.0, "r²SCAN+rVV10": 1.0, "PBE0-D4": 1.0}}}, "parts_of_the_first_static_energy_kJ_per_mol": {"parting_the_rigid_molecules_in_rev-vdW-DF2": 172.7, "their_relaxing_in_the_gas_in_rev-vdW-DF2": -15.0, "the_D4_term_of_r²SCAN-D4": 86.3, "the_D4_term_of_PBE0-D4": 131.4}, "in_rev-vdW-DF2": {"mean_bonds_Å": {"relaxed_crystal": {"Al–O": 2.034, "Al–C": 1.987, "Al–N": 2.176}, "gas": {"Al–O": 2.001, "Al–C": 1.985, "Al–N": 2.206}}, "crystal": {"density_g_per_cm3": 1.584, "short_contacts_between_molecules_Å": {"O···H": 2.34, "C···H": 2.62, "F···H": 2.42}, "lowest_optical_modes_at_Γ_cm-1": "8 16 18 25 28 32 35 38 41 43 43 44", "space_group": "P2_1/c", "hall_symbol": "-P 2ybc", "cell_Å_and_degrees": [9.133, 11.42, 12.811, 90.0, 102.372, 90.0], "fractional_sites": "Al 0.3983 0.6102 0.5148; F 0.8259 0.5955 0.7132; F 0.9537 0.7205 0.6380; F 0.9253 0.5397 0.5797; F 0.6161 0.7345 0.3604; F 0.8247 0.8153 0.4471; F 0.8273 0.6361 0.3881; O 0.2686 0.9506 0.4446; O 0.6024 0.5765 0.5184; N 0.4856 0.7872 0.5438; C 0.1267 0.9589 0.3715; C 0.8545 0.6290 0.6174; C 0.7464 0.7125 0.4337; C 0.2560 0.8988 0.5440; C 0.7072 0.6676 0.5399; C 0.4128 0.8711 0.6053; C 0.6438 0.7704 0.5953; C 0.3527 0.5926 0.6586; C 0.2731 0.6544 0.3733; H 0.1474 0.9946 0.2964; H 0.0747 0.8716 0.3565; H 0.0501 0.0177 0.4030; H 0.1871 0.8181 0.5289; H 0.2012 0.9598 0.5910; H 0.4078 0.8318 0.6828; H 0.4800 0.9525 0.6203; H 0.7099 0.8509 0.5948; H 0.6481 0.7445 0.6785; H 0.4259 0.6480 0.7187; H 0.2363 0.6163 0.6611; H 0.3705 0.5021 0.6882; H 0.2878 0.5924 0.3104; H 0.1519 0.6557 0.3723; H 0.3012 0.7422 0.3475; H 0.4772 0.8239 0.4694"}, "gas": {"Al2(C7H10F6NO2)2(Me)4": {"search": "The learned potential OrbMol-v2 relaxed 40 shaken starts, with any groups turned, and no other isomer tried. DFT relaxed the shape that it has in the crystal's start, and the potential's lowest. The second ended lower, by 8.1 kJ/mol.", "ligand_atoms_at_bonding_distance": "Al has 2 C and 1 N and 2 O (×2)", "dipole_D": 2.56, "symmetry_within_0.3_Å": {"symmetry_number": 1, "is_chiral": true}, "lowest_modes_cm-1": "16 30 33 46 51 53 56 66 71 75 82 86", "structure_Å": "Al 0.016 0.800 -1.258; Al -0.487 -0.845 1.336; F -2.102 2.485 2.245; F -0.479 3.682 3.092; F -0.498 1.502 3.357; F 2.322 2.360 0.382; F 1.716 4.091 1.575; F 2.043 2.152 2.545; F 2.176 -2.122 -2.581; F 2.737 -1.927 -0.465; F 2.296 -3.899 -1.319; F -1.803 -2.860 -1.612; F -0.204 -3.997 -2.600; F -0.483 -1.870 -3.057; O 1.261 4.172 -3.432; O -3.285 -3.808 2.283; O 0.002 1.063 0.630; O 0.149 -1.132 -0.429; N -0.026 3.024 -1.197; N -0.844 -2.993 1.147; C 2.076 4.001 -4.589; C -4.540 -3.442 2.852; C -0.762 2.494 2.478; C 1.544 2.743 1.434; C 1.924 -2.578 -1.333; C -0.510 -2.782 -2.061; C -0.034 3.598 -3.589; C -2.189 -3.505 3.141; C 0.048 2.358 1.151; C 0.432 -2.422 -0.880; C -0.753 3.748 -2.265; C -0.922 -3.819 2.374; C -0.561 3.345 0.129; C 0.230 -3.453 0.267; C -1.837 0.667 -1.963; C 1.705 0.799 -2.294; C 0.896 -1.083 2.736; C -2.432 -0.458 1.519; H 3.047 4.461 -4.368; H 2.220 2.929 -4.816; H 1.625 4.500 -5.466; H -5.313 -3.703 2.118; H -4.580 -2.357 3.058; H -4.725 -3.997 3.791; H 0.052 2.531 -3.873; H -0.600 4.124 -4.383; H -2.218 -2.438 3.437; H -2.230 -4.122 4.061; H -1.769 3.335 -2.341; H -0.827 4.823 -2.014; H -0.041 -3.606 2.997; H -0.916 -4.894 2.111; H -0.391 4.394 0.426; H -1.644 3.159 0.102; H 0.053 -4.461 -0.143; H 1.153 -3.489 0.865; H -2.518 1.404 -1.499; H -1.884 0.836 -3.055; H -2.296 -0.317 -1.783; H 2.542 0.344 -1.741; H 1.611 0.238 -3.239; H 2.029 1.819 -2.559; H 1.555 -1.950 2.544; H 0.454 -1.240 3.737; H 1.562 -0.214 2.827; H -2.711 -0.196 2.555; H -3.062 -1.317 1.230; H -2.754 0.387 0.890; H 0.958 3.314 -1.265; H -1.750 -3.082 0.670"}, "AlC9F6H16NO2 (the monomer)": {"search": "The learned potential OrbMol-v2 relaxed 40 shaken starts, with its groups turned and its ligands swung about the metal. DFT relaxed the shape that it has in the crystal's start, and the potential's lowest. They ended within 0.3 kJ/mol.", "net_unpaired_electrons": 0, "ligand_atoms_at_bonding_distance": "Al has 2 C and 1 N and 1 O", "dipole_D": 6.65, "symmetry_within_0.3_Å": {"symmetry_number": 1, "is_chiral": true}, "lowest_modes_cm-1": "29 34 44 49 70 82 91 95 113 121 127 131", "structure_Å": "Al 1.516 -0.837 -0.851; F -0.259 2.343 -2.025; F -1.859 2.730 -0.575; F -2.237 1.448 -2.323; F -2.876 0.541 0.747; F -2.774 -0.861 -0.938; F -1.571 -1.225 0.859; O 2.010 -1.534 3.016; O -0.112 -0.303 -1.393; N 1.024 0.006 0.964; C 2.596 -2.775 3.406; C -1.315 1.769 -1.386; C -2.040 -0.246 0.008; C 2.924 -0.684 2.331; C -0.825 0.537 -0.572; C 2.124 0.500 1.828; C 0.052 1.066 0.605; C 3.005 0.255 -1.541; C 1.681 -2.782 -0.612; H 1.812 -3.353 3.910; H 2.957 -3.335 2.525; H 3.438 -2.612 4.104; H 3.393 -1.229 1.487; H 3.730 -0.339 3.008; H 2.764 1.173 1.236; H 1.711 1.062 2.684; H -0.552 1.381 1.470; H 0.627 1.932 0.246; H 2.816 1.340 -1.467; H 3.966 0.051 -1.037; H 3.173 0.047 -2.612; H 2.682 -3.090 -0.266; H 0.944 -3.177 0.108; H 1.504 -3.313 -1.562; H 0.541 -0.728 1.503"}}}, "run_times": ["r²SCAN single point on a molecule, to choose its spin, in VASP (70 atoms): 91 s on 32 vCPUs (AMD EPYC).", "rev-vdW-DF2 relaxation of a crystal and its cell in VASP (140 atoms): 1,603 s on 16 vCPUs (AMD EPYC).", "rev-vdW-DF2 force constants of a crystal by finite differences in VASP, 12 runs (280 atoms): 2,345 to 3,446 s each on 32 vCPUs (AMD EPYC, Intel Xeon).", "phonons and free energies from the force constants, in Phonopy (140 atoms): 10 s on 4 vCPUs (Intel Xeon).", "single points on a crystal, up to r²SCAN+rVV10, in VASP (140 atoms): 690 s on 16 vCPUs (AMD EPYC).", "single points on a crystal, up to PBE0, in VASP (140 atoms): 5,055 s on 32 vCPUs (AMD EPYC).", "rev-vdW-DF2 single point on a molecule in its crystal's shape, in VASP (70 atoms): 203 s on 32 vCPUs (AMD EPYC).", "a search of a molecule's shapes, with the learned potential OrbMol-v2, 4 runs (35 to 70 atoms): 47 to 215 s each on 8 vCPUs (Intel Xeon).", "rev-vdW-DF2 relaxation of a molecule in VASP, 2 runs (70 atoms): 1,395 to 1,941 s each on 32 vCPUs (AMD EPYC).", "rev-vdW-DF2 force constants of a molecule by finite differences in VASP, 15 runs (70 atoms): 1,699 to 2,408 s each on 32 vCPUs (AMD EPYC, Intel Xeon).", "single points on a molecule, up to r²SCAN+rVV10, in VASP (70 atoms): 890 s on 32 vCPUs (AMD EPYC).", "single points on a molecule, up to PBE0, in VASP (70 atoms): 1,840 s on 32 vCPUs (Intel Xeon).", "r²SCAN single point on a molecule, to choose its spin, in VASP (35 atoms): 49 s on 16 vCPUs (AMD EPYC).", "rev-vdW-DF2 relaxation of a molecule in VASP, 2 runs (35 atoms): 506 to 1,327 s each on 16 vCPUs (AMD EPYC).", "rev-vdW-DF2 force constants of a molecule by finite differences in VASP, 5 runs (35 atoms): 1,691 to 2,657 s each on 16 vCPUs (AMD EPYC, Intel Xeon).", "single points on a molecule, up to r²SCAN+rVV10, in VASP (35 atoms): 331 s on 16 vCPUs (AMD EPYC).", "single points on a molecule, up to PBE0, in VASP (35 atoms): 354 s on 16 vCPUs (AMD EPYC)."]}